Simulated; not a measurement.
{"formula": "YMg3Co", "space_group": "P2_1/m", "property": "Bader charges", "method": {"name": "r²SCAN, with Bader's analysis of the density", "program": "our DFT code", "known_error": "In our tests on over 100 crystals, our DFT code's and VASP's mean charges of an element differed by 0.01 e in the median, and by about 0.3 e at most, in perchlorates, where our DFT code's match a calculation with all the electrons."}, "notes": ["Sites are numbered by element in the order of the structure's list, and are given only where an element's atoms differ by 0.05 e or more.", "A Bader charge is not an oxidation state: in a salt it's usually smaller, and in an alloy it also counts how the atoms share the space.", "Our own script averages the atoms' charges, and gives any maximum of the density on a bond between two like atoms of a non-metal or metalloid to those atoms.", "Electrons between the atoms, as in an electride, count as an atom's unless the density has a maximum there.", "The remaining notes are on the crystal's structure and ground state.", "r²SCAN puts the magnetic metals Cr, Fe and Co too low in energy beside many of their compounds, so one that has been made can seem unstable, most of all where that element is among its competing phases.", "r²SCAN can give a metal moments that are too large, or that the real one lacks, and can choose the wrong order."], "values": {"mean_charges_e": {"Y": 1.34, "Mg": 0.76, "Co": -3.62}, "charges_of_unlike_sites_e": {"Mg1": 0.61, "Mg2": 0.84}, "mean_basin_volumes_Å3": {"Y": 18.7, "Mg": 15.2, "Co": 42.9}}, "structure": {"cell": {"a": 5.232, "b": 5.844, "c": 7.256, "beta": 105.1}, "sites": [["Y", "2e", 0.1126, 0.25, 0.4104], ["Mg", "2e", 1.0051, 0.25, 0.8931], ["Mg", "4f", 0.4778, 0.5028, 0.7889], ["Co", "2e", 0.6663, 0.25, 0.5399]], "relaxed_in": "r²SCAN", "starting_structure": "a calculated one from the Alexandria database"}, "ground_state": {"method": "r²SCAN", "program": "our DFT code", "energy_above_hull_meV_per_atom": 111, "magnetic_order": "antiferromagnetic"}, "run_times": {"this_property": ["Our DFT code, r²SCAN single point with Bader charges (20 atoms, 240 k-points, spin-polarised): 2.5 min on 16 vCPUs (AMD EPYC)."]}}